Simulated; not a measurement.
{"formula": "PbBi2Se4", "space_group": "R-3m", "property": "Bader charges", "method": {"name": "r²SCAN+rVV10, with Bader's analysis of the density", "program": "our DFT code", "known_error": "In our tests on over 100 crystals, our DFT code's and VASP's mean charges of an element differed by 0.01 e in the median, and by about 0.3 e at most, in perchlorates, where our DFT code's match a calculation with all the electrons."}, "notes": ["Sites are numbered by element in the order of the structure's list, and are given only where an element's atoms differ by 0.05 e or more.", "A Bader charge is not an oxidation state: in a salt it's usually smaller, and in an alloy it also counts how the atoms share the space.", "Our own script averages the atoms' charges, and gives any maximum of the density on a bond between two like atoms of a non-metal or metalloid to those atoms.", "The values leave out spin–orbit coupling.", "The remaining notes are on the crystal's structure and ground state.", "The ground state's two gaps alone don't show whether spin–orbit coupling has inverted the bands.", "Without spin–orbit coupling, the gap in r²SCAN+rVV10 of a compound of Pb, Bi or Po can be far wider than the real one, as it is in PbTe and Bi₂Te₃.", "With spin–orbit coupling a gap in r²SCAN+rVV10 is usually too narrow, unless the bands are inverted, so it needn't be nearer the real one than the gap without."], "structure": {"cell": {"a": 4.193, "c": 39.977}, "sites": [["Pb", "3a", 0, 0, 0], ["Bi", "6c", 0, 0, 0.4275], ["Se", "6c", 0, 0, 0.1321], ["Se", "6c", 0, 0, 0.2872]], "relaxed_in": "r²SCAN+rVV10", "starting_structure": "a calculated one from the Materials Project"}, "values": {"mean_charges_e": {"Pb": 0.93, "Bi": 1.11, "Se": -0.79}, "charges_of_unlike_sites_e": {"Se1": -0.66, "Se2": -0.92}, "mean_basin_volumes_Å3": {"Pb": 25.2, "Bi": 24.5, "Se": 32.2}}, "ground_state": {"method": "r²SCAN+rVV10", "program": "our DFT code", "energy_above_hull_meV_per_atom": 1, "magnetic_order": "none"}, "run_times": {"this_property": ["Our DFT code, r²SCAN+rVV10 single point with Bader charges (7 atoms, 196 k-points): 12 s on 4 vCPUs (AMD EPYC)."]}}